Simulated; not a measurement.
{"reaction": "[Y(H₂O)₈]³⁺ + HO₂⁻ ⇌ [Y(HO₂)(H₂O)₆]²⁺ + 2 H₂O", "what": "Binding of HO₂⁻, to give Y(III) with 1 × peroxide, at a net charge of +2", "ligand": {"name": "peroxide", "as_a_neutral_molecule": "H₂O₂", "SMILES_without_its_movable_protons,_and_with_its_donors_numbered": "[O-:1][O-:2]"}, "about": "An equilibrium in water at 25 °C and infinite dilution, of the sort that decides what wet etches, cleans and polishes dissolve and keep in solution. A complex here has one central atom, and is given in its lowest form found, with whatever number of bound waters that has. Ions and ligands are crossed to fill series, so many of these species would really precipitate, polymerise or react further, or form too slowly to be seen, and none of that is considered.", "series": ["Binding of HO₂⁻, to give M(III) with 1 × peroxide, at a net charge of +2", "Binding of L, with a charge of −1, to give Y(III) with 1 × L, at a net charge of +2", "Binding of HO₂⁻, to give Y(III) with n × peroxide, at a net charge of +3 − n"], "method": {"solvent": "There are two models of the water, both inside a continuum. The fuller one gives each solute 12 explicit outer waters, beyond any that are bound to its centre. The other has no outer waters. The continuum has no hydrogen bonds, and hydrates small or highly charged ions too weakly, so without outer waters a reaction that neutralises charge is often too favourable by many powers of ten.", "structures": "The learned potential OrbMol-v2, with a cheap continuum and corrections from DFT, searched the number of bound waters, the donors, the protons' places, the shape and the conformation. The lowest forms were then relaxed in B3LYP-D4 by PySCF, in C-PCM water with SMD's radii, with def2-SVP on H to F, def2-TZVP on heavier atoms (less the main groups' f functions), and diffuse functions on N, chalcogens and halogens. They were ranked by their free energy in ωB97M-V, the main method, less 8 kJ/mol for each bound water, which is our estimate of its gain from outer waters. The lowest was given outer waters, as were any close second and any likely form with one or two more bound waters, which may last only among outer ones. The lowest of those was then taken, by that method and the potential's vibrations, or by DFT's own where those were in doubt. It's used in every method. The model with no outer waters uses the form from which that cluster was begun, which needn't be its own lowest. Except under its clusters, a species is described below as it is with no outer waters.", "outer_waters": "The learned potential searched about 250 arrangements of the outer waters on that form, and B3LYP-D4 relaxed the whole of the likeliest cluster in which the solute keeps its protons and ligands. Its vibrations are from one-sided differences of DFT's forces, less the potential's estimate of their anharmonic error. A solute X has the chemical potential of X(H₂O)₁₂, less that of (H₂O)₁₂ at a twelfth of the liquid's concentration. One minimum so stands for the liquid's many arrangements. Bound waters may come off as it relaxes, which leaves more than 12 outer ones, and those further ones are subtracted at water's own chemical potential. The solute's conformation isn't searched again among the waters, so it may keep an inner hydrogen bond that they would really open. A free ligand, or an ion with only water's ligands, usually has the mean of two or three independent searches. Any CCSD(T) value with outer waters is ωB97M-V's, plus what CCSD(T) changes in the reaction without them, in which each proton is for this counted as H₃O⁺ less H₂O. There is none if a species has another form among the waters.", "free_energies": "All methods share the terms for nuclear motion: a rigid rotor with B3LYP-D4's unscaled harmonic vibrations, from differences of its forces, with Grimme's free-rotor entropy for modes under about 100 cm⁻¹. Small imaginary wavenumbers, which waters' nearly free turns often give, count as real. The terms include the spin's multiplicity and the symmetry number, which for a complex and its clusters is that of its donors on the nearest ideal polyhedron, halved if it's chiral and its ligand isn't. A linear complex has the whole molecule's, if that is larger. Other forms, conformers and orbital degeneracy aren't counted. Solutes are at 1 mol/L, and water is the pure liquid.", "energies": "Final energies are single points by PySCF, in the def2-TZVPD basis with density fitting, in SMD's continuum of water at 25 °C, with SMD18's radii for Br and I and at least 2 Å for each metal. Elements past Kr have def2's scalar-relativistic core potentials, and there is no other relativity, no spin–orbit coupling and no counterpoise correction. The second continuum is C-PCM, with 1.2 times the van der Waals radii (1.32 Å for H, and at least 2.4 Å for metals) and no surface tensions. The values in a vacuum are on the same structures. There most ions with two or more negative charges don't bind their last electrons, which only the basis holds in. CCSD(T) is a composite estimate of its basis limit in a vacuum, with ωB97M-V's solvation energy added: Hartree–Fock in quadruple zeta, MP2's correlation extrapolated from triple and quadruple zeta (both by PySCF), and Psi4's DLPNO-CCSD(T) less its local MP2 in triple zeta, with its normal cut-offs, but for a tight one on pairs and looser ones on triples. The bases are jun-cc-pV(n+d)Z for H, B to F and Al to Cl, cc-pwCVnZ for the d block, and aug-cc-pwCVnZ less its highest diffuse shell for the heavier p block, with core potentials from Cu on. The d block's outer cores and the heavier p block's d shells are correlated, and other cores are frozen. On 14 small reactions of ours, the local approximation was 0.014 eV (0.6% of their mean size) from canonical CCSD(T) on average, and at most 0.04 eV (3%), and bound every complex a little too weakly.", "water": "With outer waters, a water molecule's chemical potential is the step from (H₂O)₁₂ to (H₂O)₁₃, by the means of about 16 searches of each. Without them, it's that of one molecule in the continuum, at 55.34 mol/L.", "properties": "Charges, spins and Wiberg's bond orders are of ωB97M-V's orbitals in SMD, in intrinsic atomic orbitals that are built on the free atoms' Hartree–Fock orbitals. The frontier levels are that calculation's too, where the lowest empty one is often a diffuse state, and the dipole is about the centre of mass.", "tests": "Of 464 species that were searched again with twice the starts, 13 came out over 14 kJ/mol lower with outer waters, which is 2.5 powers of ten in a constant, and 13 as much higher. The largest fall was 25 kJ/mol. Of 925 searches of outer waters on ions that had several, 1 ended over 25 kJ/mol above their middle one, or the lower of two. Such a stray is left out, but wouldn't be noticed in a complex with a ligand, which nearly always has only one. In 189 reactions with no outer waters, ωB97M-V/def2-QZVPPD was 2.9 kJ/mol from the main method on average (4.2% of their free energies' mean size). In 189 reactions with no outer waters, ωB97M-V by Psi4 was 0.9 kJ/mol from the main method on average (1.3% of their free energies' mean size).", "runs": "The runs below include those on rival forms, whose warnings needn't apply to the forms that are used."}, "results": [{"model": "with 12 outer waters", "equation": "[Y(H₂O)₈]³⁺ + HO₂⁻ ⇌ [Y(HO₂)(H₂O)₆]²⁺ + 2 H₂O", "known_error": "Against 553 binding constants that were measured, or follow from measured constants, ωB97M-V's values with 12 outer waters were 2.5 powers of ten off on average (50% of their mean size), with a mean error of +1.8. The other methods' average misses were: PBE0-D3(BJ) 3.3, r²SCAN-D4 2.9, CCSD(T) 2.5 (on 131). Between like-charged cases that differ only in the ion or the ligand, the 2741 changes were off by 67% of their measured mean size, and 92% of the 1754 of a power of ten or more had the right sign. Within one oxidation state, the 2708 changes were off by 67% of their measured mean size, and 92% of the 1736 of a power of ten or more had the right sign. The check of ωB97M-V, whose marks were 2 powers of ten, 50% and 85%, was missed. For the 172 with a ligand that we class, like this one, as binding by two donors, the mean error was +2.3, with a standard deviation of 1.8. For the 51 with this case's charges, the mean error was +0.3, with a standard deviation of 2.1. For the 5 with this ion, the mean error was +0.7, with a standard deviation of 1.1. Too few have this ligand to give an error for those.", "scatter": "Independent searches of one solute's outer waters scatter by about 6 kJ/mol, which here is a standard deviation of about 1.4 in the value.", "log₁₀ K of binding": {"ωB97M-V": 4.9, "PBE0-D3(BJ)": 6.7, "r²SCAN-D4": 5.4, "CCSD(T)": 7.0}, "agreement": "The 4 methods agree in sign, and span 2.1, or 43% of ωB97M-V's value. They share the structures and the model of the water, whose errors aren't in that spread."}, {"model": "with no outer waters", "equation": "[Y(H₂O)₈]³⁺ + HO₂⁻ ⇌ [Y(HO₂)(H₂O)₆]²⁺ + 2 H₂O", "known_error": "Against 553 binding constants that were measured, or follow from measured constants, ωB97M-V's values with no outer waters were 9.3 powers of ten off on average (185% of their mean size), with a mean error of +9.3. The other methods' average misses were: PBE0-D3(BJ) 10.0, r²SCAN-D4 10.1, LC-ωPBE-D3(BJ) 10.4, CCSD(T) 9.1 (on 188). Between like-charged cases that differ only in the ion or the ligand, the 2741 changes were off by 121% of their measured mean size, and 93% of the 1754 of a power of ten or more had the right sign. Within one oxidation state, the 2708 changes were off by 120% of their measured mean size, and 93% of the 1736 of a power of ten or more had the right sign. The check of ωB97M-V, whose marks were 2 powers of ten, 50% and 85%, was missed. For the 172 with a ligand that we class, like this one, as binding by two donors, the mean error was +9.8, with a standard deviation of 4.6. For the 51 with this case's charges, the mean error was +10.5, with a standard deviation of 5.4. For the 5 with this ion, the mean error was +8.9, with a standard deviation of 4.3. Too few have this ligand to give an error for those.", "log₁₀ K of binding": {"ωB97M-V": 13.9, "PBE0-D3(BJ)": 14.9, "r²SCAN-D4": 15.3, "LC-ωPBE-D3(BJ)": 14.1, "CCSD(T)": 16.1}, "agreement": "The 5 methods agree in sign, and span 2.2, or 16% of ωB97M-V's value. They share the structures and the model of the water, whose errors aren't in that spread.", "in_another_continuum": {"ωB97M-V in C-PCM": 21.9}}], "free_energy's_parts_kJ_per_mol": {"ωB97M-V energy in a vacuum": -1229.9, "ωB97M-V SMD solvation": 1167.7, "B3LYP-D4 nuclear motion, with spin and symmetry": -17.0, "total with no outer waters": -79.3, "ωB97M-V change to the model with outer waters": 51.5, "total with 12 outer waters": -27.9}, "species": [{"species": "[Y(H₂O)₈]³⁺", "spin": "singlet", "coordination_number": 8, "shape": "square antiprismatic", "bonds_to_the_centre": [{"donor": "H₂O", "B3LYP-D4_lengths_Å": [2.389, 2.391, 2.397, 2.399, 2.399, 2.401, 2.405, 2.406], "ωB97M-V_bond_orders": [0.32, 0.32, 0.32, 0.32, 0.32, 0.32, 0.31, 0.31]}], "ωB97M-V_charges_e": {"Y": 1.52, "H₂O, on average": 0.18}, "most_positive_proton": {"on": "O", "ωB97M-V_charge_e": 0.436, "B3LYP-D4_bond_length_Å": 0.971}, "ωB97M-V_levels_eV": {"highest filled": -12.444, "lowest empty": 0.208}, "ωB97M-V_dipole_D": 4.04, "ωB97M-V_SMD_solvation_energy_kJ_per_mol": -1834.4, "CCSD_T1_diagnostic": 0.0097, "B3LYP-D4_zero_point_energy_kJ_per_mol": 503.0, "symmetry_number": 8, "searched": {"relaxations by the learned potential": 264, "constitutions ranked by DFT": 12, "forms that DFT began to relax": 6}, "other_forms": [{"form": "[Y(H₂O)₉]³⁺", "spin": "singlet", "shape": "tricapped trigonal prismatic", "donors": {"H₂O": 9}, "free_energy_above_it_with_no_outer_waters_kJ_per_mol": {"ωB97M-V": 13.3, "PBE0-D3(BJ)": 19.5, "r²SCAN-D4": 11.7, "LC-ωPBE-D3(BJ)": 20.9}}], "forms_compared_with_outer_waters": {"about": "Each is from its own search, and as DFT left it. Their free energies are by ωB97M-V and the learned potential's vibrations, and are unsure by about 10 kJ/mol. ", "forms": [{"form": "[Y(H₂O)₈]³⁺", "spin": "singlet", "shape": "square antiprismatic", "donors": {"H₂O": 8}, "free_energy_kJ_per_mol": 0}, {"form": "[Y(H₂O)₉]³⁺", "spin": "singlet", "shape": "tricapped trigonal prismatic", "donors": {"H₂O": 9}, "free_energy_kJ_per_mol": 8}]}, "its_clusters_with_outer_waters": [{"hydrogen_bonds_given_to_the_outer_waters": 13, "hydrogen_bonds_taken_from_them": 3, "ωB97M-V_charge_on_them_e": 0.74, "B3LYP-D4_bonds_to_the_centre_Å": {"H₂O": [2.378, 2.38, 2.394, 2.396, 2.405, 2.412, 2.413, 2.464]}, "ωB97M-V_chemical_potential_less_that_with_no_outer_waters_kJ_per_mol": -17.4}, {"hydrogen_bonds_given_to_the_outer_waters": 15, "hydrogen_bonds_taken_from_them": 4, "ωB97M-V_charge_on_them_e": 0.79, "B3LYP-D4_bonds_to_the_centre_Å": {"H₂O": [2.383, 2.395, 2.408, 2.412, 2.413, 2.431, 2.438, 2.44]}, "ωB97M-V_chemical_potential_less_that_with_no_outer_waters_kJ_per_mol": -18.0}]}, {"species": "HO₂⁻", "spin": "singlet", "the_ligands'_movable_protons_are_on": {"O": 1}, "most_positive_proton": {"on": "O", "ωB97M-V_charge_e": 0.394, "B3LYP-D4_bond_length_Å": 0.971}, "ωB97M-V_most_negative_donor's_charge_e": -0.85, "ωB97M-V_levels_eV": {"highest filled": -8.121, "lowest empty": 1.699}, "ωB97M-V_dipole_D": 3.72, "ωB97M-V_SMD_solvation_energy_kJ_per_mol": -365.7, "CCSD_T1_diagnostic": 0.021, "B3LYP-D4_zero_point_energy_kJ_per_mol": 34.9, "symmetry_number": 1, "searched": {"relaxations by the learned potential": 88, "constitutions ranked by DFT": 1, "forms that DFT began to relax": 3}, "its_clusters_with_outer_waters": [{"hydrogen_bonds_given_to_the_outer_waters": 1, "hydrogen_bonds_taken_from_them": 5, "ωB97M-V_charge_on_them_e": -0.4, "ωB97M-V_chemical_potential_less_that_with_no_outer_waters_kJ_per_mol": -34.4}, {"hydrogen_bonds_given_to_the_outer_waters": 1, "hydrogen_bonds_taken_from_them": 5, "ωB97M-V_charge_on_them_e": -0.4, "ωB97M-V_chemical_potential_less_that_with_no_outer_waters_kJ_per_mol": -32.3}, {"hydrogen_bonds_given_to_the_outer_waters": 1, "hydrogen_bonds_taken_from_them": 4, "ωB97M-V_charge_on_them_e": -0.36, "ωB97M-V_chemical_potential_less_that_with_no_outer_waters_kJ_per_mol": -36.6}]}, {"species": "[Y(HO₂)(H₂O)₆]²⁺", "spin": "singlet", "coordination_number": 8, "shape": "distorted dodecahedral", "bonds_to_the_centre": [{"donor": "O of HO₂", "B3LYP-D4_lengths_Å": [2.205], "ωB97M-V_bond_orders": [0.52]}, {"donor": "OH of HO₂", "B3LYP-D4_lengths_Å": [2.399], "ωB97M-V_bond_orders": [0.27]}, {"donor": "H₂O", "B3LYP-D4_lengths_Å": [2.405, 2.406, 2.41, 2.413, 2.416, 2.426], "ωB97M-V_bond_orders": [0.31, 0.3, 0.31, 0.3, 0.31, 0.3]}], "ωB97M-V_charges_e": {"Y": 1.48, "HO₂": -0.54, "H₂O, on average": 0.18}, "the_ligands'_movable_protons_are_on": {"O, bound to the centre": 1}, "most_positive_proton": {"on": "O", "ωB97M-V_charge_e": 0.436, "B3LYP-D4_bond_length_Å": 0.971}, "ωB97M-V_levels_eV": {"highest filled": -9.995, "lowest empty": 0.335}, "ωB97M-V_dipole_D": 12.91, "ωB97M-V_SMD_solvation_energy_kJ_per_mol": -970.8, "CCSD_T1_diagnostic": 0.0132, "B3LYP-D4_zero_point_energy_kJ_per_mol": 418.6, "symmetry_number": 1, "searched": {"relaxations by the learned potential": 396, "constitutions ranked by DFT": 55, "forms that DFT began to relax": 6}, "other_forms": [{"form": "[Y(HO₂)(H₂O)₇]²⁺", "spin": "singlet", "shape": "dodecahedral", "donors": {"O of HO₂": 1, "H₂O": 7}, "the_ligands'_movable_protons_are_on": {"O": 1}, "free_energy_above_it_with_no_outer_waters_kJ_per_mol": {"ωB97M-V": 13.9, "PBE0-D3(BJ)": 17.7, "r²SCAN-D4": 13.2, "LC-ωPBE-D3(BJ)": 19.2}}, {"form": "[Y(HO₂)(H₂O)₈]²⁺", "spin": "singlet", "shape": "capped square antiprismatic", "donors": {"O of HO₂": 1, "H₂O": 8}, "the_ligands'_movable_protons_are_on": {"O": 1}, "free_energy_above_it_with_no_outer_waters_kJ_per_mol": {"ωB97M-V": 36.6, "PBE0-D3(BJ)": 43.5, "r²SCAN-D4": 33.3, "LC-ωPBE-D3(BJ)": 47.9}}], "B3LYP-D4_harmonic_wavenumbers_cm⁻¹": "59i 10 51 59 71 77 87 98 103 110 112 116 122 130 140 144 149 181 241 244 247 264 272 277 285 290 295 300 314 318 321 422 440 450 458 462 465 497 517 884 1254 1562 1564 1571 1571 1575 1582 3707 3752 3755 3755 3756 3756 3758 3828 3830 3831 3833 3833 3836", "B3LYP-D4_atoms_Å": "Y 0.000 0.000 0.000; O -1.190 -1.565 1.375; O -1.446 -0.141 1.659; O 1.121 -1.955 -0.844; O 0.422 2.071 1.191; O 1.695 -0.581 1.611; O -1.702 -0.948 -1.429; O 1.850 0.910 -1.253; O -0.996 1.737 -1.333; H -0.653 -1.858 2.135; H 1.465 -1.900 -1.751; H 0.650 -2.802 -0.796; H 1.288 2.491 1.067; H 0.275 2.054 2.150; H 2.392 -1.192 1.325; H 2.146 0.134 2.089; H -1.847 -1.904 -1.350; H -1.657 -0.770 -2.383; H 1.856 1.852 -1.489; H 2.758 0.701 -0.979; H -0.843 2.649 -1.038; H -1.939 1.685 -1.555", "forms_compared_with_outer_waters": {"about": "Each is from its own search, and as DFT left it. Their free energies are by ωB97M-V and the learned potential's vibrations, and are unsure by about 10 kJ/mol. ", "forms": [{"form": "[Y(HO₂)(H₂O)₆]²⁺", "spin": "singlet", "shape": "dodecahedral", "donors": {"OH of HO₂": 1, "O of HO₂": 1, "H₂O": 6}, "the_ligands'_movable_protons_are_on": {"O, bound to the centre": 1}, "free_energy_kJ_per_mol": 0}, {"form": "[Y(HO₂)(H₂O)₇]²⁺", "spin": "singlet", "shape": "dodecahedral", "donors": {"O of HO₂": 1, "H₂O": 7}, "the_ligands'_movable_protons_are_on": {"O": 1}, "free_energy_kJ_per_mol": 16}, {"form": "[Y(HO₂)(H₂O)₈]²⁺", "spin": "singlet", "shape": "capped square antiprismatic", "donors": {"O of HO₂": 1, "H₂O": 8}, "the_ligands'_movable_protons_are_on": {"O": 1}, "free_energy_kJ_per_mol": 24}]}, "its_clusters_with_outer_waters": [{"hydrogen_bonds_given_to_the_outer_waters": 13, "hydrogen_bonds_taken_from_them": 6, "ωB97M-V_charge_on_them_e": 0.51, "B3LYP-D4_bonds_to_the_centre_Å": {"O of HO₂": [2.258], "OH of HO₂": [2.42], "H₂O": [2.373, 2.382, 2.382, 2.451, 2.453, 2.473]}, "ωB97M-V_chemical_potential_less_that_with_no_outer_waters_kJ_per_mol": -18.7}], "the_first_cluster's_B3LYP-D4_atoms_Å": "Y 0.000 0.000 0.000; O -1.146 -1.292 1.695; O -1.476 0.136 1.703; O 0.730 -2.141 -0.945; O 0.900 2.014 1.117; O 1.914 -0.683 1.374; O -1.805 -0.875 -1.268; O 1.552 0.709 -1.662; O -1.213 1.792 -0.994; H -0.578 -1.395 2.513; H 0.908 -1.983 -1.905; H 0.008 -2.812 -0.944; H 1.885 1.997 1.123; H 0.621 1.986 2.066; H 2.440 -1.431 1.005; H 2.567 0.049 1.469; H -1.964 -1.844 -1.269; H -2.669 -0.404 -1.245; H 1.567 1.664 -1.949; H 2.495 0.449 -1.503; H -0.983 2.726 -0.795; H -2.194 1.710 -1.012; O 4.093 -0.095 -1.098; H 4.782 -0.095 -1.779; H 3.982 -1.032 -0.810; O 1.549 3.276 -2.454; H 2.436 3.666 -2.465; H 1.066 3.747 -1.735; O -0.158 1.485 3.583; H -0.782 0.979 2.991; H -0.704 2.112 4.081; O 0.039 4.135 -0.330; H 0.405 3.548 0.375; H -0.212 4.970 0.091; O -1.540 -3.577 -1.460; H -1.397 -3.594 -2.441; H -1.992 -4.399 -1.221; O -4.108 0.520 1.675; H -3.132 0.311 1.739; H -4.564 -0.301 1.915; O -3.814 0.933 -0.969; H -4.611 1.149 -1.475; H -4.092 0.809 -0.022; O 3.593 1.479 1.087; H 3.975 1.033 0.295; H 4.335 1.734 1.655; O 1.108 -1.299 -3.530; H 1.240 -0.439 -3.068; H 1.954 -1.498 -3.959; O 3.284 -2.534 -0.098; H 2.395 -2.690 -0.491; H 3.657 -3.401 0.121; O 0.610 -1.293 3.738; H 1.258 -1.125 3.017; H 0.408 -0.395 4.065; O -0.891 -3.205 -4.073; H -1.608 -2.833 -4.609; H -0.257 -2.466 -3.945"}], "run_times": ["a search by a learned potential (OrbMol-v2, with a cheap continuum), with single points by B3LYP-D4 in C-PCM water in PySCF, 4 runs (3 to 31 atoms): 18 to 529 s each on 8 vCPUs (AMD EPYC).", "relaxation of the likeliest forms by B3LYP-D4 in C-PCM water, in PySCF, 2 runs (28 atoms): 905 to 1,008 s each on 8 vCPUs (AMD EPYC).", "a search by a learned potential (OrbMol-v2, with a cheap continuum), with single points and forces by B3LYP-D4 in C-PCM water in PySCF, 3 runs (28 to 31 atoms): 241 to 618 s each on 8 vCPUs (AMD EPYC, Intel Xeon).", "relaxation of the likeliest forms by B3LYP-D4 in C-PCM water, in PySCF, 2 runs (3 atoms): 17 to 31 s each on 4 vCPUs (AMD EPYC).", "vibrations by B3LYP-D4 in C-PCM water, in PySCF, 2 runs (3 atoms): 5 to 7 s each on 4 vCPUs (AMD EPYC).", "def2-TZVPD single points in PySCF, in four functionals in SMD water, and in ωB97M-V also in C-PCM and a vacuum, 10 runs (3 to 28 atoms): 11 to 1,617 s each on 4 vCPUs (AMD EPYC, Intel Xeon).", "vibrations by B3LYP-D4 in C-PCM water, in PySCF, 5 runs (22 to 28 atoms): 469 to 875 s each on 16 vCPUs (AMD EPYC).", "a search of outer waters by a learned potential (OrbMol-v2, with a cheap continuum), 11 runs (39 to 64 atoms): 526 to 1,496 s each on 32 vCPUs (AMD EPYC, Intel Xeon).", "relaxation with outer waters by B3LYP-D4 in C-PCM water, in PySCF, 9 runs (39 to 64 atoms): 289 to 1,357 s each on 16 vCPUs (AMD EPYC, Intel Xeon).", "def2-TZVPD single points in PySCF, in three functionals in SMD water, 8 runs (58 to 64 atoms): 728 to 1,363 s each on 32 vCPUs (AMD EPYC, Intel Xeon).", "vibrations with outer waters by B3LYP-D4 in C-PCM water, in PySCF, 12 runs (39 to 61 atoms): 663 to 2,430 s each on 32 vCPUs (AMD EPYC, Intel Xeon).", "def2-TZVPD single points in PySCF, in three functionals in SMD water, 3 runs (39 atoms): 1,070 to 1,214 s each on 8 vCPUs (AMD EPYC).", "a search for forms with more bound waters by a learned potential (OrbMol-v2, with a cheap continuum), with single points by B3LYP-D4 in C-PCM water in PySCF (28 atoms): 98 s on 8 vCPUs (AMD EPYC).", "relaxation with outer waters by B3LYP-D4 in C-PCM water, in PySCF, 2 runs (64 atoms): 657 to 1,384 s each on 32 vCPUs (AMD EPYC)."]}